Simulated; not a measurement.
{"material": "amorphous SiO₂/largely crystalline HfO₂ with an oxide layer of 75% P and 25% Sr", "family": "dipole layers between amorphous silica and largely crystalline hafnia", "design": {"dopant": "Sr", "codopant": "P", "share": 75}, "added_cations_1e14_per_cm2": {"P": 5.44, "Sr": 1.81}, "method": "Learned potentials made this structure. NEP89 quenched the two films, and PET-MAD relaxed them, and then, with every mass set to 25 u, melted the middle of the stack at 5000 K, held it at 3200 K for 4.5 ps, cooled it to 1400 K in 9 ps and then to 100 K, and relaxed it. r²SCAN at 500 eV (PAW, Γ point, dipole correction) then relaxed it for up to 12 steps, towards 0.12 eV/Å. Atoms tagged 0 stayed where the potentials put them, and those tagged 2 moved as one body. The undoped stacks' and crystalline oxides' values were calculated beforehand in the DFT code, with the same PAW files. A threshold shift is the vacuum step of a blank, which is the same stack with a layer of HfO₂, less this stack's. In trials with P alone, no chain of bonds joined the silica to the hafnia in 3 of 16 cells. The shift of such a cell is that of two separate faces with the oxide between them, and not of a bonded gate stack.", "check_against_measurements": "This method missed its check: for six elements, differences between mean shifts were 0.32 V off, where 0.25 was allowed and predicting no change gives 0.44. That supports a large change's direction, and not its size. The other quantities are unchecked. No measured shift was compared for P. Measured with Sr alone, in other stacks: the most negative of five caps of unknown dose (Kirsch et al., Applied Physics Letters, 2008), whose shifts were 0.25 to 0.6 V in size (Sivasubramani et al., VLSI Symposium 2007).", "limits": "There is no silicon channel, gate metal or fixed charge, and the layer was put at the interface by hand. The potentials have no explicit long-range electrostatics. PET-MAD's energies favour large dipoles more than r²SCAN's do, so it probably exaggerates differences between layers. The slab's free faces can set its gap. The melt's height is fixed by an assumed volume for each oxide, which the added thickness mostly repeats.", "note": "This is one small glass. Its step scatters from glass to glass by 0.6 to 1.2 V, depending on the layer, so only the mean of many is a prediction. A state's shares are as the DFT code divides it among the atoms, and another division would give other shares.", "zero_of_the_shifts": "The blank only adds HfO₂ to HfO₂, which should shift nothing, yet its vacuum step lies 0.26 ± 0.05 V from that of the stack with no layer, for an unknown cause. So the zero of these shifts is unsure by about that much, and those from the blank were mostly more negative than the measured ones.", "threshold_shift_of_all_cells_V": {"mean": -0.526, "standard_error": 0.096, "cells": 126, "mean_from_the_stack_with_no_layer": -0.262}, "r2SCAN": {"vacuum_step_hafnia_less_silica_eV": 0.639, "slab_gap_eV": 3.284, "highest_filled_state_shares": {"O": 0.96, "Si": 0.0, "Hf": 0.04, "P": 0.0, "Sr": 0.0}, "lowest_empty_state_shares": {"O": 0.62, "Si": 0.37, "Hf": 0.0, "P": 0.0, "Sr": 0.0}, "threshold_shift_V": -1.605, "largest_force_left_eV_per_angstrom": 0.178, "dopants": {"P": {"effective_coordination_number": 3.89, "oxygen_bond_angstrom": 1.536, "share_of_its_oxygens_on_Si": 0.26, "share_of_its_oxygens_on_Hf": 0.65}, "Sr": {"effective_coordination_number": 4.84, "oxygen_bond_angstrom": 2.545, "share_of_its_oxygens_on_Si": 0.27, "share_of_its_oxygens_on_Hf": 0.73}}, "Si_O_Si_bridges": 44, "oxygens_on_one_Si": 8, "O_O_bonds": 0}, "HSE06_on_that_structure": {"vacuum_step_hafnia_less_silica_eV": 0.614, "slab_gap_eV": 4.203}, "structure_from_the_learned_potentials": {"cell_angstrom": [10.5, 10.5, 30.0], "elements": "O Si Si Si O O O Si O O O O O O O Si O O Si Si O O Si O O Si O O Si O Si O Si O Si O O O Si O O O O O Si Si O O O Si O O O O Si O O Si O O O O O Si O Si O Si Si Si O O O O Hf O O O Hf Hf O Hf O Hf Hf O O Hf O O O O Hf O O O O Hf Hf O O O Hf O O Hf O O O O Hf O Hf Hf O O Hf Hf Hf O O O O O O O O O Hf O O Hf Hf Hf Hf O O O O Hf O O O O O O O O O O O O P O O P O O P O Sr O P P Sr P O O O", "tags": "0001010110010101001110110111000101111000000100001001010101111010110001011212121111122222121211121222222211212221121212112122121111212212112221111111111111111111111111111", "positions_angstrom": [[7.743, 0.365, 5.661], [9.655, 6.299, 8.28], [7.18, 1.645, 6.536], [8.132, 5.438, 12.392], [1.966, 5.513, 5.863], [2.787, 3.995, 9.83], [10.245, 7.582, 7.495], [1.965, 9.218, 10.458], [1.472, 0.18, 10.969], [6.762, 8.245, 5.467], [7.498, 1.3, 8.114], [9.522, 0.017, 10.305], [8.402, 5.485, 7.629], [5.097, 9.558, 13.306], [0.429, 5.288, 8.202], [8.184, 0.025, 11.254], [3.124, 0.401, 6.888], [3.268, 7.054, 7.626], [2.57, 0.76, 15.214], [2.608, 4.589, 11.346], [6.838, 5.376, 11.383], [9.973, 4.476, 5.91], [5.385, 6.163, 11.244], [6.998, 8.133, 14.363], [5.882, 6.712, 7.454], [0.072, 6.673, 11.061], [5.806, 7.534, 12.019], [6.989, 10.194, 10.236], [1.796, 0.036, 7.758], [5.55, 1.588, 6.337], [4.544, 6.226, 8.212], [0.822, 8.114, 10.84], [3.195, 3.532, 8.304], [9.488, 6.574, 9.839], [9.393, 2.512, 12.194], [8.168, 1.477, 11.962], [8.804, 3.979, 12.363], [1.057, 1.199, 8.652], [6.973, 10.341, 8.663], [4.412, 6.795, 5.327], [4.245, 4.676, 7.83], [9.366, 8.758, 5.475], [4.045, 2.17, 8.413], [4.06, 5.417, 11.842], [7.913, 9.271, 6.056], [8.308, 4.665, 6.232], [7.144, 5.593, 5.428], [2.264, 9.379, 8.803], [2.436, 3.564, 12.519], [2.872, 6.86, 6.048], [5.365, 10.351, 8.305], [4.919, 6.51, 9.749], [7.734, 9.245, 7.704], [3.202, 8.978, 11.528], [6.051, 6.814, 5.842], [10.425, 2.363, 10.939], [7.751, 3.126, 6.206], [6.423, 8.695, 12.933], [10.053, 2.037, 13.631], [2.029, 5.917, 15.143], [2.79, 0.132, 13.731], [1.903, 3.441, 7.292], [9.39, 6.483, 12.237], [0.908, 4.65, 6.769], [1.292, 5.628, 11.245], [3.502, 9.331, 13.084], [0.64, 10.018, 6.786], [0.274, 8.526, 6.295], [4.538, 0.976, 7.455], [0.36, 1.004, 10.143], [1.712, 7.989, 5.657], [7.762, 9.456, 12.413], [10.027, 6.831, 20.443], [2.247, 5.764, 22.851], [9.48, 1.3, 20.596], [10.22, 2.269, 22.645], [3.8, 1.104, 20.198], [2.248, 9.264, 22.854], [5.168, 8.077, 17.71], [4.926, 5.631, 20.54], [5.551, 9.672, 16.754], [0.295, 5.195, 19.64], [7.65, 8.147, 18.728], [3.714, 9.263, 24.252], [6.378, 0.52, 23.15], [7.494, 2.271, 22.852], [4.966, 5.769, 22.668], [6.378, 7.518, 23.15], [6.849, 3.913, 18.193], [5.009, 0.517, 24.624], [2.327, 1.533, 18.254], [7.824, 4.02, 24.668], [9.85, 8.344, 19.308], [6.26, 4.111, 21.03], [8.649, 4.786, 16.632], [7.491, 9.27, 22.855], [0.48, 4.404, 17.709], [3.714, 2.263, 24.252], [8.971, 2.268, 24.232], [10.263, 7.519, 24.599], [7.822, 0.521, 24.667], [10.219, 5.768, 22.645], [3.713, 5.763, 24.25], [4.966, 9.269, 22.669], [0.925, 0.805, 20.953], [2.06, 2.271, 20.07], [2.566, 7.513, 24.668], [5.086, 3.688, 16.346], [2.566, 4.013, 24.668], [5.009, 7.515, 24.625], [1.134, 0.514, 23.133], [9.632, 6.818, 17.83], [6.838, 9.18, 20.418], [1.134, 4.013, 23.13], [3.875, 3.827, 20.172], [2.565, 0.513, 24.673], [7.721, 5.931, 18.151], [8.971, 5.767, 24.232], [5.344, 2.344, 20.511], [8.328, 1.512, 18.907], [10.264, 4.015, 24.601], [1.724, 10.205, 16.119], [10.261, 0.518, 24.6], [5.009, 4.017, 24.626], [6.278, 7.389, 21.07], [4.967, 2.27, 22.669], [8.9, 9.833, 20.3], [1.626, 2.103, 14.996], [3.973, 0.468, 18.135], [5.305, 9.48, 19.225], [2.248, 2.262, 22.854], [10.426, 5.693, 16.312], [1.133, 7.514, 23.13], [8.97, 9.268, 24.232], [9.054, 3.102, 17.919], [7.493, 5.769, 22.853], [1.739, 6.55, 18.695], [10.492, 2.546, 19.377], [7.824, 7.518, 24.667], [6.378, 4.019, 23.151], [10.219, 9.268, 22.645], [7.186, 2.21, 16.505], [6.536, 0.679, 21.026], [1.278, 4.063, 20.946], [3.835, 1.113, 16.063], [1.148, 7.895, 15.979], [9.914, 9.68, 15.152], [6.843, 6.706, 16.278], [2.814, 8.062, 13.979], [9.123, 6.97, 15.13], [3.778, 7.396, 16.174], [5.376, 1.991, 18.287], [0.124, 2.605, 14.964], [5.684, 6.262, 18.723], [10.387, 9.444, 17.58], [2.429, 7.753, 19.379], [9.895, 2.057, 16.172], [7.391, 5.723, 13.88], [2.547, 7.325, 15.328], [3.185, 8.643, 18.312], [3.42, 3.932, 14.591], [3.45, 7.152, 20.358], [0.432, 9.366, 16.172], [7.637, 6.842, 14.964], [7.878, 10.429, 16.749], [6.078, 2.989, 17.214], [8.849, 4.673, 19.331], [0.188, 4.105, 14.882], [1.365, 8.66, 19.982]]}, "structure_after_r2SCAN": {"cell_angstrom": [10.5, 10.5, 30.0], "elements": "O Si Si Si O O O Si O O O O O O O Si O O Si Si O O Si O O Si O O Si O Si O Si O Si O O O Si O O O O O Si Si O O O Si O O O O Si O O Si O O O O O Si O Si O Si Si Si O O O O Hf O O O Hf Hf O Hf O Hf Hf O O Hf O O O O Hf O O O O Hf Hf O O O Hf O O Hf O O O O Hf O Hf Hf O O Hf Hf Hf O O O O O O O O O Hf O O Hf Hf Hf Hf O O O O Hf O O O O O O O O O O O O P O O P O O P O Sr O P P Sr P O O O", "tags": "0001010110010101001110110111000101111000000100001001010101111010110001011212121111122222121211121222222211212221121212112122121111212212112221111111111111111111111111111", "positions_angstrom": [[7.743, 0.365, 5.661], [9.655, 6.299, 8.28], [7.18, 1.645, 6.536], [8.232, 5.35, 12.339], [1.966, 5.513, 5.863], [2.794, 3.973, 9.81], [10.245, 7.582, 7.495], [2.017, 9.205, 10.443], [1.494, 0.147, 10.971], [6.762, 8.245, 5.467], [7.498, 1.3, 8.114], [9.568, -0.032, 10.194], [8.402, 5.485, 7.629], [5.314, 9.549, 13.114], [0.429, 5.288, 8.202], [8.283, -0.058, 11.198], [3.124, 0.401, 6.888], [3.268, 7.054, 7.626], [2.857, 0.756, 14.952], [2.652, 4.541, 11.336], [6.916, 5.303, 11.348], [9.973, 4.476, 5.91], [5.453, 6.072, 11.226], [7.252, 8.084, 14.231], [5.882, 6.712, 7.454], [0.154, 6.648, 11.042], [5.86, 7.416, 12.032], [7.001, 10.284, 10.235], [1.796, 0.036, 7.758], [5.55, 1.588, 6.337], [4.544, 6.226, 8.212], [0.905, 8.089, 10.854], [3.195, 3.532, 8.304], [9.539, 6.604, 9.83], [9.475, 2.429, 12.194], [8.302, 1.319, 12.037], [8.827, 3.87, 12.305], [1.057, 1.199, 8.652], [6.973, 10.341, 8.663], [4.412, 6.795, 5.327], [4.245, 4.676, 7.83], [9.366, 8.758, 5.475], [4.045, 2.17, 8.413], [4.144, 5.305, 11.815], [7.913, 9.271, 6.056], [8.308, 4.665, 6.232], [7.144, 5.593, 5.428], [2.264, 9.379, 8.803], [2.474, 3.49, 12.468], [2.872, 6.86, 6.048], [5.365, 10.351, 8.305], [4.954, 6.465, 9.745], [7.734, 9.245, 7.704], [3.378, 8.985, 11.319], [6.051, 6.814, 5.842], [10.447, 2.324, 10.892], [7.751, 3.126, 6.206], [6.592, 8.597, 12.833], [10.229, 2.031, 13.577], [2.342, 5.853, 14.889], [2.989, 0.113, 13.469], [1.903, 3.441, 7.292], [9.494, 6.382, 12.196], [0.908, 4.65, 6.769], [1.379, 5.614, 11.203], [3.719, 9.314, 12.871], [0.64, 10.018, 6.786], [0.274, 8.526, 6.295], [4.538, 0.976, 7.455], [0.394, 0.966, 10.134], [1.712, 7.989, 5.657], [7.947, 9.216, 12.192], [10.967, 7.136, 20.355], [2.533, 5.643, 22.432], [9.837, 1.296, 20.316], [10.506, 2.148, 22.225], [4.176, 1.018, 19.716], [2.534, 9.144, 22.435], [5.635, 8.012, 17.243], [5.169, 5.537, 20.153], [5.897, 9.687, 16.33], [0.672, 5.346, 19.477], [8.06, 8.062, 18.46], [4.0, 9.142, 23.832], [6.664, 0.4, 22.73], [7.78, 2.151, 22.433], [5.252, 5.649, 22.248], [6.664, 7.397, 22.731], [7.167, 3.972, 17.945], [5.295, 0.396, 24.205], [2.726, 1.509, 17.792], [8.11, 3.9, 24.249], [10.356, 8.441, 19.036], [6.54, 4.043, 20.619], [9.034, 4.876, 16.541], [7.777, 9.149, 22.435], [0.838, 4.396, 17.585], [4.0, 2.142, 23.832], [9.257, 2.148, 23.813], [10.549, 7.398, 24.18], [8.108, 0.4, 24.248], [10.505, 5.647, 22.225], [3.999, 5.643, 23.83], [5.252, 9.148, 22.249], [1.286, 0.706, 20.574], [2.418, 2.174, 19.626], [2.852, 7.392, 24.248], [5.538, 3.741, 16.003], [2.852, 3.893, 24.248], [5.295, 7.394, 24.205], [1.42, 0.393, 22.713], [10.095, 6.776, 17.836], [7.167, 9.086, 20.084], [1.42, 3.893, 22.71], [4.174, 3.714, 19.762], [2.851, 0.392, 24.253], [8.059, 5.942, 18.062], [9.257, 5.647, 23.813], [5.737, 2.243, 20.09], [8.422, 1.799, 18.9], [10.55, 3.894, 24.181], [2.164, 10.145, 15.934], [10.547, 0.397, 24.181], [5.295, 3.896, 24.206], [6.6, 7.267, 20.664], [5.253, 2.15, 22.249], [9.207, 9.891, 19.841], [1.868, 2.06, 14.803], [4.365, 0.417, 17.692], [5.787, 9.45, 18.76], [2.534, 2.141, 22.434], [10.844, 5.708, 16.225], [1.419, 7.394, 22.71], [9.256, 9.147, 23.813], [9.393, 3.157, 17.758], [7.779, 5.648, 22.433], [2.168, 6.527, 18.231], [10.846, 2.264, 18.923], [8.11, 7.397, 24.247], [6.664, 3.898, 22.731], [10.505, 9.147, 22.225], [7.666, 2.317, 16.242], [6.775, 0.538, 20.658], [1.549, 3.922, 20.522], [4.2, 1.19, 15.627], [1.547, 7.854, 15.763], [10.545, 9.685, 14.606], [7.172, 6.713, 16.164], [3.039, 8.016, 13.686], [9.429, 7.002, 15.023], [4.22, 7.29, 15.72], [5.77, 1.961, 17.858], [0.392, 2.589, 14.866], [5.964, 6.244, 18.401], [10.563, 9.402, 17.106], [2.859, 7.753, 18.874], [10.232, 2.018, 16.095], [7.617, 5.672, 13.852], [2.892, 7.251, 15.035], [3.722, 8.535, 17.823], [3.731, 3.815, 14.454], [3.722, 7.164, 19.994], [0.829, 9.348, 15.798], [7.952, 6.837, 14.85], [8.155, 10.526, 16.799], [6.494, 3.045, 16.905], [9.251, 4.725, 19.242], [0.453, 4.089, 14.804], [1.861, 8.868, 19.203]]}, "run_times": ["melt and quench of 2 cells with the learned potential PET-MAD, 64 runs (169 atoms): 3,320 to 8,867 s each on 4 vCPUs (AMD EPYC).", "r²SCAN relaxation, 127 runs (169 atoms): 142 to 1,340 s each on 16 vCPUs (AMD EPYC, Intel Xeon).", "HSE06 single point, 4 runs (169 atoms): 420 to 1,516 s each on 16 vCPUs (AMD EPYC, Intel Xeon)."]}